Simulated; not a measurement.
{"formula": "CuNiCr2O8", "space_group": "C2/m", "property": "altermagnetism and spin splitting", "method": {"name": "r²SCAN+U (U = 3 eV on Cu, 2.4 eV on Ni and 1 eV on Cr)", "program": "dft", "known_error": "Its classing of a given order agreed with a second analysis for all 137 antiferromagnets in our tests, so it is as sure as the calculated order and structure."}, "notes": ["The remaining notes are on the crystal's structure and ground state.", "In our tests on ten oxides and oxychlorides of divalent Cu, the gap in r²SCAN with a U missed measured ones by 0.4 eV on average, and was from 1.0 too narrow to 0.4 too wide.", "r²SCAN+U can choose the wrong magnetic order, or give one to a crystal that really has none.", "Where Cu is beyond divalent, the gap and the moments can be false: r²SCAN with a U gave both to LaCuO₃, whose films are paramagnetic metals (Wang et al., arXiv:2504.07369, 2025)."], "values": {"is_altermagnet": false, "largest_spin_moment_within_a_sphere_μB": 1.66}, "structure": {"cell": {"a": 8.132, "b": 5.486, "c": 6.332, "beta": 92.02}, "sites": [["Cu", "2a", 0, 0, 0], ["Ni", "2c", 0, 0, 0.5], ["Cr", "4i", 0.3538, 0, 0.2572], ["O", "4i", 0.2334, 0, 0.0459], ["O", "4i", 0.2436, 0, 0.4628], ["O", "8j", 0.0286, 0.2491, 0.7404]], "relaxed_in": "r²SCAN+U (U = 3 eV on Cu, 2.4 eV on Ni and 1 eV on Cr)", "starting_structure": "a calculated one, made by putting other elements into a structure from the Materials Project or the Crystallography Open Database and relaxing it with the learned potential PET-OMat"}, "ground_state": {"method": "r²SCAN+U", "program": "dft", "energy_above_hull_meV_per_atom": 6, "magnetic_order": "antiferromagnetic"}, "notes_on_the_results": {"notes": ["In the calculated order, spins are opposed in all of the Cu–Ni pairs at 3.17 Å. The real crystal's pattern can be another.", "It isn't an altermagnet, since a translation takes one spin's atoms to the other's, which makes the two spins' bands the same at every k-point. None of the orders that were searched is one."]}}